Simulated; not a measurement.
{"defect": "C in place of O", "passivant": "F", "place": "2.3 Å into the amorphous In₂O₃ from interface 1, amorphous In₂O₃ under amorphous HfO₂", "stack": "amorphous HfO₂ on amorphous In₂O₃", "series": ["F beside C on the O site of amorphous In₂O₃ in a stack of amorphous HfO₂ on amorphous In₂O₃, by its depth at interface 1, amorphous In₂O₃ under amorphous HfO₂"], "model": "The clean cell has 250 atoms and is 11.0 × 11.0 Å in the plane. It repeats 14 Å of amorphous In₂O₃ and 12 Å of amorphous HfO₂, with no vacuum. The periodic stack has 14 Å of amorphous In₂O₃ and 12 Å of amorphous HfO₂, with two abrupt interfaces and no hydrogen. Both glasses were melted and quenched together, with walls to keep their cations from mixing, on the learned potential NEP89, and then annealed on the learned potential PET-MAD, while a restraint kept the layers from polarising along the normal. This one was chosen from 8 that r²SCAN relaxed, by their energies, gaps, built-in fields and odd coordinations. r²SCAN aged it by keeping whichever of 420 local disturbances lowered it without ordering the glass further, and relaxed its atoms and its period at a fixed area. It is one model of many possible local structures.", "method": "Plane-wave PAW DFT in our DFT code, with waves that fade out about a cutoff of 510 eV and end at 561, the one k-point (¼, ¼, ¼) and 0.01 eV of Gaussian smearing. The meta-GGA r²SCAN and the screened hybrid HSE06 each relaxed all the atoms, at a fixed lattice. The learned potential PET-MAD, which knows no charge, relaxed 90 starts of the bare defect and 82 with the passivant, and proposed their forms. Rough neutral single points, and then the relaxed states' orbitals, suggested which charges could be stable with the Fermi level between about -0.3 and 2.3 eV on HSE06's scale below. No charge past ±4 was tried, nor past ±2 in a cell that differs from the clean one only by an O atom or an added H. This case is an exception, as its search went on to +6. r²SCAN relaxed the likeliest forms, and any that were built by rule, with the charge +6, +5, +4 or 0 when bare and +5, +4, +3 or 0 with the passivant. In each charge that the bare defect or the passivated one held, it also relaxed any new form among the lowest two that another learned potential found from those forms and 32 or more distortions. For the bare and the passivated defect that search had two rounds, whose starts and forms are counted together, repeats included. The second had more and other distortions, and handed up to twice as many forms to r²SCAN. In the end, in the model of the images, one Gaussian and its dipole were replaced, unless that gave a lower energy, by three Gaussian charges of either sign, at the defect's centre and 4 Å above and below it, which add up to its own and are fitted to the far atoms' potential. The forms were then ranked again. HSE06 relaxed the lowest of them, and further starts. Each charge's lowest state was then solved again with a free spin and a search for lower electronic states. A charge counts only if it stays at the defect, and its periodic images are removed by this study's own solution of Komsa and Pasquarello's model for layered dielectrics. The single points are only of the charges that HSE06 holds. So small a cell can't show a shallow level. A layer's band edges are calculated apart, in the same functional on a k-mesh, and lined up by the potential at its inner atoms. They are the bulk material's, and lack a thin layer's confinement, though a monolayer's are those of the lone sheet. A crystal's have r²SCAN's shift from spin–orbit coupling, which nothing else has, and a glass's lie in the tails of its bands. No energy has vibrations or temperature.", "known_errors": "Against 10 measured activation energies of H₂'s reaction with dangling bonds and of the H's loss, with zero-point terms, HSE06 was 0.35 eV off on average (16% of their size). That missed our marks, but beat predicting no change between like cases. The others' mean misses were: HISS 0.36 eV (17%), r²SCAN 0.39 eV (18%). At the Si and Ge of a channel, its barriers counted from H₂ in the gas were on average 0.33 eV too low (21%), and its energies to free an H atom 0.48 eV too high (18%). Some of the measured barriers count from H₂ dissolved in the oxide, which could move that first error by 0.1 eV (6%) either way. Those are all in Si, SiGe, SiC or SiO₂, and no other material's, passivant's or step's energy was checked. r²SCAN's anharmonic X–H stretches were on average 2.6% from 12 measured ones, some of them on free surfaces. That failed our check, as it did no better between like cases than predicting no change. Against 10 measured levels of dangling bonds at Si and SiC under SiO₂, HSE06 was 0.58 eV off on average (28% of the gap). That failed our check, as it did no better between like cases than predicting no change. On Si its +1/0 levels were on average 0.31 eV too low (28%), and its 0/−1 levels 0.13 eV too high (12%). On SiC those of a C adatom over a second-layer C, which may not be the measured centre, were 2.01 eV too high (62%). Against 46 measured levels of main-group defects in bulk crystals, placed in the middle of such stacks' channels, HSE06 gave a value for 43, and was 0.13 eV off on average (7% of the gap). That missed our marks, but beat predicting no change between like cases. Against 24 measured levels of transition metals placed likewise, HSE06 was 0.18 eV off on average (13% of the gap). That passed our check. Against 9 measured levels in insulators, which are less surely assigned, HSE06 gave a value for 7, and was 0.54 eV off on average (8% of the insulator's calculated gap), mostly too low. That missed our marks, but beat predicting no change between like cases. Against 36 measured valence offsets at insulators, HSE06 was 0.73 eV off on average (36% of their size), mostly too low. That missed our marks, but beat predicting no change between like cases. HSE06's isotropic hyperfine couplings were a median of 22% from 9 measured ones. That missed our marks, but beat predicting no change between like cases. A 4×4 k-mesh moved r²SCAN's formation energies of seven defects by up to 0.03 eV (about 1%) in a stack on Si that is 12 Å wide, and a Si vacancy's by 0.18 eV (about 5%) in one of 11 Å. The search for forms had one round unless the method says two, and it can miss a lower one, above all in a glass. After one round, a harder search put some charge over 0.1 eV lower in r²SCAN in 18 of 70 random defects, by 0.55 eV on average (19% of those formation energies) and up to 1.3. After two, a third round did so in 8 of 50 others, by 0.47 eV on average (23% of those formation energies) and up to 1.0. A state with fewer than two unpaired electrons had our DFT code's light search for lower electronic states, and its standard one lowered none of 180 such states. In 139 defects, VASP's r²SCAN levels on the same structures differed by 0.02 eV on average (0.8% of the first layer's HSE06 gap). In 73 cases drawn at random, a wider search from another seed found a passivated form over 0.1 eV lower in r²SCAN for 21, by up to 3.44 eV (74% of its binding energy). In 69 cases, VASP's r²SCAN binding energy on the same structures differed by 0.03 eV on average (0.5%).", "notes": ["The lone interstitial: In HSE06's charge −1 it brings the new bonds In3–F251, In5–F251, In12–F251, In28–O125 and In51–O61. Charge +1 is lower in part of the gap, with holes in a new bond between two of the stack's anions beside the F. At the valence edge only the ion is used, since such a glass can trap holes in that way by itself.", "At a level outside the gap of amorphous In₂O₃, one of the two charges would in time give its carrier to those bands. It stays at the defect here, since this thin cell's gap is wider or its own atoms hold it.", "Bare: In HSE06 these atoms have left their sites in the clean stack, by up to 2.1 Å: in charge +6 and +4, C251, In29 and O250. The energies and levels of such a charge include that rearrangement.", "Bare: In HSE06's charge +4 the stack has rebonded well beyond the defect, and an atom over 5 Å away has moved by over 1 Å. Its energy and levels include that rearrangement.", "Bare: A level within about 1 eV of an edge of amorphous In₂O₃ may be that of a carrier which the glass traps by itself, beside the defect.", "With the passivant: In HSE06 these atoms have left their sites in the clean stack, by up to 2.7 Å: in charge +5, C251, In29, O173 and O250; in charge +3, C251, In29 and O173. The energies and levels of such a charge include that rearrangement.", "With the passivant: In HSE06's charge +5 the stack has rebonded well beyond the defect, and an atom over 5 Å away has moved by over 1 Å. Its energy and levels include that rearrangement.", "With the passivant: In HSE06 the far atoms' potential fits the model of charge +5 poorly, so its correction is less sure.", "With the passivant: A level within about 1 eV of an edge of amorphous In₂O₃ may be that of a carrier which the glass traps by itself, beside the defect.", "The interstitial F that some binding energies count from isn't at the named place in every charge. In HSE06 its charge −1 lies 3.2 Å into the amorphous In₂O₃."], "conventions": "Edges, levels and orbitals count from each functional's own valence edge of amorphous In₂O₃, where that layer comes nearest to the bare defect, though a lone interstitial inside that layer counts from the edge at its own place. A built-in field makes that edge vary with depth, which moves any energy that changes the charge. A binding energy is what it takes to remove the passivant, and a reaction energy is negative where passivation gives energy off. An energy at an edge or at mid-gap has the Fermi level there in amorphous In₂O₃, and each defect in its lowest held charge. Atoms keep their numbers in the clean stack, added ones follow those, and z runs across the layers. Each near atom is at its periodic image nearest the defect, so a bond may cross the cell's edge. An IAO charge is an atom's charge in our DFT code's intrinsic atomic orbitals.", "band_edges_eV": {"HSE06": {"amorphous In₂O₃": {"valence": 0.0, "conduction": 2.04}, "amorphous HfO₂": {"valence": -0.26, "conduction": 5.29}}, "HISS": {"amorphous In₂O₃": {"valence": 0.0, "conduction": 2.96}, "amorphous HfO₂": {"valence": -0.29, "conduction": 6.07}}, "TASK": {"amorphous In₂O₃": {"valence": 0.0, "conduction": 2.02}, "amorphous HfO₂": {"valence": -0.26, "conduction": 5.06}}, "r²SCAN": {"amorphous In₂O₃": {"valence": 0.0, "conduction": 1.12}, "amorphous HfO₂": {"valence": -0.25, "conduction": 4.19}}}, "binding_energy_eV": {"against a free F atom": {"at the valence edge": {"HSE06": 2.48, "HISS": 2.02, "r²SCAN": 3.8}, "at mid-gap": {"HSE06": 3.5, "HISS": 3.5, "r²SCAN": 4.36}, "at the conduction edge": {"HSE06": 4.52, "HISS": 4.98, "r²SCAN": 4.92}}, "against interstitial F, as found at one place 5.8 Å into the amorphous In₂O₃": {"at the valence edge, with that as the fluoride ion": {"HSE06": 1.29, "r²SCAN": 1.49}, "at mid-gap, with that as the fluoride ion": {"HSE06": 1.29, "r²SCAN": 1.49}, "at the conduction edge, with that as the fluoride ion": {"HSE06": 1.29, "r²SCAN": 1.49}, "at mid-gap, with that in its lowest charge, which in HSE06 is +1": {"HSE06": 0.68, "r²SCAN": 1.49}}}, "reaction_energy_at_mid-gap_eV": {"exchanging atoms with F₂ molecules": {"HSE06": -2.72, "HISS": -2.85, "r²SCAN": -3.5}, "from HF, giving off 1/2 H₂": {"HSE06": 0.18, "HISS": 0.19, "r²SCAN": -0.68}}, "effect on the gap of amorphous In₂O₃": {"bare, it has the charge +6 across the gap, as a fixed charge or an ionised donor; with the passivant, it has the charge +5 across the gap, as a fixed charge or an ionised donor": ["HSE06", "HISS", "r²SCAN"], "bare, it has a deep level in the gap; with the passivant, it has a deep level in the gap": ["TASK"]}, "lowest_held_charges_as_the_Fermi_level_rises_through_that_gap": {"bare": {"HSE06": ["+6"], "HISS": ["+6"], "r²SCAN": ["+6"]}, "passivated": {"HSE06": ["+5"], "HISS": ["+5"], "TASK": ["+5", "+3"], "r²SCAN": ["+5"]}}, "charge_transition_levels_eV": {"passivated": {"+5/+3": {"HSE06": 2.42, "HISS": 3.02, "TASK": 1.93, "r²SCAN": 1.6}}}, "agreement_of_the_functionals": {"spread_of_the_binding_energy_at_mid-gap": "0.86 eV, or 25% of HSE06's binding energy", "all_give_the_reaction_with_the_elements_one_sign": true}, "bare_at_mid-gap_in_HSE06": [{"charge": "+6", "net_spin_moment_mu_B": 0, "atoms": [{"atom": "C251", "bonds_angstrom": {"O112": 1.266, "O250": 1.278, "O87": 1.296}, "bond_angles_degrees": [117.9, 120.4, 121.7], "iao_charge": 0.74}, {"atom": "In2", "bonds_angstrom": {"O54": 2.085, "O67": 2.089, "O223": 2.1, "O73": 2.293, "O122": 2.317, "O216": 2.454}, "iao_charge": 1.28, "iao_charge_in_the_clean_stack": 1.25}, {"atom": "O79", "bonds_angstrom": {"In48": 2.111, "In8": 2.113, "In4": 2.166}, "bond_angles_degrees": [102.9, 107.0, 125.6], "iao_charge": -0.8, "iao_charge_in_the_clean_stack": -0.79}, {"atom": "In3", "bonds_angstrom": {"O217": 2.034, "O237": 2.038, "O220": 2.07, "O120": 2.149}, "bond_angles_degrees": [84.1, 100.2, 103.6, 115.3, 125.4, 130.5], "iao_charge": 1.25, "iao_charge_in_the_clean_stack": 1.24}, {"atom": "O185", "bonds_angstrom": {"In13": 2.087, "Hf147": 2.094, "In47": 2.185}, "bond_angles_degrees": [95.7, 108.6, 108.7], "iao_charge": -0.79, "iao_charge_in_the_clean_stack": -0.82}, {"atom": "In17", "bonds_angstrom": {"O91": 2.025, "O203": 2.122, "O102": 2.149, "O120": 2.195, "O126": 2.245}, "iao_charge": 1.25, "iao_charge_in_the_clean_stack": 1.19}, {"atom": "O225", "bonds_angstrom": {"In21": 2.214, "In1": 2.239, "In20": 2.308, "In38": 2.327}, "bond_angles_degrees": [88.9, 89.9, 92.1, 96.6, 105.5, 172.9], "iao_charge": -0.83, "iao_charge_in_the_clean_stack": -0.82}, {"atom": "In20", "bonds_angstrom": {"O97": 2.075, "O104": 2.081, "O70": 2.111, "O233": 2.223, "O225": 2.308}, "iao_charge": 1.25, "iao_charge_in_the_clean_stack": 1.24}], "new_bonds_angstrom": {"In2–O216": 2.45, "In11–O83": 2.15, "In20–O225": 2.31, "In23–O78": 2.24, "In29–O107": 2.25, "In29–O174": 2.18, "In29–O197": 2.07, "In29–O201": 2.38, "In38–O225": 2.33, "In44–O117": 2.27, "In44–O233": 2.2, "O59–Hf141": 2.14, "O87–C251": 1.3, "O112–C251": 1.27, "Hf149–O219": 2.35, "O250–C251": 1.28}, "broken_bonds_angstrom": {"In2–O79": 2.81, "In3–O185": 2.75, "In17–O225": 3.02, "In20–O117": 3.52, "In23–O96": 2.94, "In23–O111": 3.11, "In24–O174": 2.66, "In29–O87": 3.11, "In29–O112": 4.01, "In32–O83": 2.87, "In39–O109": 2.92, "In44–O112": 3.2, "In46–O225": 3.19, "In47–O87": 2.88, "In52–O233": 3.04, "Hf141–O250": 4.43, "Hf142–O250": 3.05, "Hf147–O201": 2.98, "Hf149–O224": 3.02, "Hf166–O197": 3.42}, "largest_move_of_a_host_atom_angstrom": {"within 5 Å": 2.12, "beyond": 0.95}, "included_correction_for_periodic_images_eV": 2.08}], "passivated_in_HSE06": [{"charge": "+5", "net_spin_moment_mu_B": 0, "atoms": [{"atom": "C251", "bonds_angstrom": {"O250": 1.265, "O87": 1.28, "O112": 1.288}, "bond_angles_degrees": [118.6, 120.1, 121.3], "iao_charge": 0.74}, {"atom": "F252", "bonds_angstrom": {"In38": 2.164, "In5": 2.19}, "bond_angles_degrees": [131.9], "iao_charge": -0.52}, {"atom": "In1", "bonds_angstrom": {"O57": 2.034, "O90": 2.079, "O70": 2.153, "O115": 2.263, "O225": 2.352}, "iao_charge": 1.24, "iao_charge_in_the_clean_stack": 1.2}, {"atom": "O91", "bonds_angstrom": {"In17": 2.091, "In29": 2.177, "Hf146": 2.297}, "bond_angles_degrees": [95.9, 98.7, 107.5], "iao_charge": -0.84, "iao_charge_in_the_clean_stack": -0.82}, {"atom": "In5", "bonds_angstrom": {"O202": 2.04, "O128": 2.08, "O173": 2.162, "F252": 2.19, "O61": 2.198}, "iao_charge": 1.3, "iao_charge_in_the_clean_stack": 1.2}, {"atom": "O239", "bonds_angstrom": {"In11": 2.038, "In8": 2.069, "In44": 2.168}, "bond_angles_degrees": [97.2, 110.2, 115.9], "iao_charge": -0.82, "iao_charge_in_the_clean_stack": -0.82}, {"atom": "In12", "bonds_angstrom": {"O111": 2.024, "O107": 2.119, "O220": 2.145, "O173": 2.159, "O61": 2.184}, "iao_charge": 1.22, "iao_charge_in_the_clean_stack": 1.23}, {"atom": "O87", "bonds_angstrom": {"C251": 1.28, "In15": 2.195, "In47": 2.314}, "bond_angles_degrees": [99.2, 123.1, 132.5], "iao_charge": -0.53, "iao_charge_in_the_clean_stack": -0.82}], "new_bonds_angstrom": {"In3–O173": 2.15, "In5–F252": 2.19, "In12–O173": 2.16, "In16–O184": 2.3, "In23–O78": 2.21, "In29–O91": 2.18, "In29–O116": 2.2, "In29–O201": 2.12, "In34–O64": 2.42, "In38–F252": 2.16, "In41–O86": 2.5, "In44–O111": 2.12, "In44–O117": 2.26, "In51–O61": 2.22, "O87–C251": 1.28, "O112–C251": 1.29, "O119–Hf164": 2.24, "Hf134–O186": 2.43, "Hf138–O227": 2.58, "Hf139–O220": 2.24, "Hf169–O218": 2.71, "O250–C251": 1.26}, "broken_bonds_angstrom": {"In1–O91": 2.93, "In5–O239": 3.54, "In12–O87": 3.57, "In20–O117": 3.11, "In23–O111": 3.17, "In24–O61": 3.45, "In29–O87": 3.38, "In29–O112": 3.32, "In38–O173": 4.63, "In42–O81": 2.87, "In44–O112": 2.86, "In51–O111": 3.26, "O129–Hf131": 3.5, "Hf138–O184": 2.93, "Hf139–O224": 3.11, "Hf141–O250": 4.38, "Hf142–O250": 3.62, "Hf143–O186": 3.39, "Hf147–O201": 2.95, "Hf166–O197": 3.9, "Hf169–O183": 3.72}, "largest_move_of_a_host_atom_angstrom": {"within 5 Å": 2.7, "beyond": 1.23}, "included_correction_for_periodic_images_eV": 1.06, "near_atoms_angstrom": {"O89": [-1.43, -0.01, 1.44], "O112": [1.83, 1.01, -0.44], "In18": [2.16, -0.84, 0.68], "O239": [0.91, -0.47, -2.29], "O104": [-1.74, 0.9, -1.61], "O202": [0.77, -2.44, 0.67], "C251": [1.94, 2.21, 0.04], "In44": [-0.03, 1.46, -2.56], "O250": [1.29, 2.54, 1.07], "In5": [-0.6, -3.21, -0.63], "F252": [-2.48, -2.24, -0.07], "In38": [-3.09, -1.18, 1.71], "In8": [2.87, 0.17, -2.49], "O115": [3.36, -1.54, -0.96], "O111": [0.38, 3.45, -1.95], "O220": [-1.89, 3.61, 0.46], "O87": [2.74, 3.02, -0.54], "In11": [0.25, -1.78, -3.71], "O128": [-1.18, -2.97, -2.61], "In29": [2.67, 1.91, 2.65], "O225": [-4.18, 1.14, -0.1], "O91": [4.05, 0.65, 1.54], "O191": [-2.15, -2.41, 3.06], "In12": [-0.39, 4.73, -0.59], "O57": [4.59, 0.93, -1.61], "O61": [0.76, -4.68, -1.54], "O70": [-4.3, -1.48, -2.22], "In15": [2.51, 3.63, -2.64], "In30": [-3.52, -2.23], "O173": [-1.99, -4.85, -0.89], "O90": [-5.13, -1.65, 1.1], "In1": [5.43, -0.67, -0.68], "O102": [3.79, 3.55, 1.92], "O107": [-0.04, 5.49, 1.35], "Hf146": [5.11, -0.72, 3.05], "In17": [-5.46, 2.11, 1.33], "In47": [3.96, 4.83, 0.23]}}, {"charge": "+3", "net_spin_moment_mu_B": 0, "atoms": [{"atom": "C251", "bonds_angstrom": {"O87": 1.267, "O112": 1.277, "In29": 2.186}, "bond_angles_degrees": [119.4, 119.6, 119.9], "iao_charge": 0.31}, {"atom": "F252", "bonds_angstrom": {"In38": 2.161, "In5": 2.165}, "bond_angles_degrees": [135.3], "iao_charge": -0.53}, {"atom": "In5", "bonds_angstrom": {"O202": 2.003, "O128": 2.073, "O173": 2.096, "F252": 2.165, "O61": 2.211}, "iao_charge": 1.28, "iao_charge_in_the_clean_stack": 1.2}, {"atom": "O239", "bonds_angstrom": {"In11": 2.041, "In8": 2.07, "In44": 2.2}, "bond_angles_degrees": [96.3, 109.1, 115.7], "iao_charge": -0.83, "iao_charge_in_the_clean_stack": -0.82}, {"atom": "In12", "bonds_angstrom": {"O111": 2.053, "O220": 2.084, "O107": 2.113, "O61": 2.189, "O173": 2.203}, "iao_charge": 1.23, "iao_charge_in_the_clean_stack": 1.23}, {"atom": "O87", "bonds_angstrom": {"C251": 1.267, "In15": 2.201, "In47": 2.361}, "bond_angles_degrees": [100.1, 128.4, 131.4], "iao_charge": -0.46, "iao_charge_in_the_clean_stack": -0.82}, {"atom": "In13", "bonds_angstrom": {"O185": 2.044, "O60": 2.074, "O56": 2.151, "O84": 2.157, "O174": 2.308}, "iao_charge": 1.19, "iao_charge_in_the_clean_stack": 1.19}, {"atom": "O90", "bonds_angstrom": {"In1": 2.098, "In38": 2.187, "Hf146": 2.203}, "bond_angles_degrees": [91.2, 109.0, 109.2], "iao_charge": -0.81, "iao_charge_in_the_clean_stack": -0.81}], "new_bonds_angstrom": {"In3–O173": 2.16, "In5–F252": 2.17, "In12–O173": 2.2, "In13–O174": 2.31, "In16–O184": 2.24, "In23–O78": 2.2, "In29–O91": 2.22, "In29–O106": 2.32, "In29–O116": 2.33, "In29–C251": 2.19, "In34–O64": 2.4, "In38–O126": 2.23, "In38–F252": 2.16, "In41–O86": 2.46, "In44–O111": 2.12, "In44–O117": 2.3, "In51–O61": 2.21, "O87–C251": 1.27, "O112–C251": 1.28, "Hf138–O227": 2.39, "Hf168–O244": 2.57}, "broken_bonds_angstrom": {"In5–O239": 3.41, "In12–O87": 3.63, "In13–O90": 2.6, "In18–O91": 2.91, "In20–O117": 3.17, "In21–O113": 2.83, "In23–O111": 3.17, "In24–O61": 3.46, "In29–O87": 3.02, "In29–O112": 3.02, "In34–O86": 3.05, "In38–O173": 4.61, "In42–O81": 2.88, "In44–O112": 2.82, "In51–O111": 3.27, "Hf138–O184": 3.01}, "largest_move_of_a_host_atom_angstrom": {"within 5 Å": 2.57, "beyond": 0.76}, "localised_orbitals": [{"eV": 0.08, "spin": "both", "filling": 1.0, "share_on_the_near_atoms": 0.74, "largest_shares": {"C251": 0.29, "O112": 0.13, "O87": 0.12, "In29": 0.07}}], "included_correction_for_periodic_images_eV": 0.39}], "higher_forms_with_the_passivant": {"charge +5": {"r²SCAN": [{"eV_higher": 0.35, "net_spin_moment_mu_B": 0, "new_bonds_angstrom": {"In2–O216": 2.44, "In3–O173": 2.13, "In5–F252": 2.19, "In12–O173": 2.21, "In13–O174": 2.43, "In16–O184": 2.26, "In23–O78": 2.25, "In28–O248": 2.29, "In29–O91": 2.24, "In29–O106": 2.21, "In29–O116": 2.29, "In29–O201": 2.29, "In34–O64": 2.31, "In38–F252": 2.15, "In41–O86": 2.43, "In42–O209": 2.27, "In44–O111": 2.13, "In44–O117": 2.28, "In51–O61": 2.25, "O87–C251": 1.25, "O91–C251": 1.34, "O112–C251": 1.28, "Hf138–O227": 2.44}, "broken_bonds_angstrom": {"In1–O91": 3.05, "In3–O185": 2.79, "In5–O239": 3.21, "In8–O112": 2.62, "In12–O87": 4.1, "In18–O91": 2.79, "In20–O117": 3.11, "In21–O113": 2.64, "In23–O96": 2.6, "In23–O111": 3.33, "In24–O61": 3.43, "In28–O67": 3.13, "In29–O87": 3.32, "In29–O112": 3.3, "In34–O86": 3.05, "In36–O209": 2.77, "In38–O173": 4.62, "In42–O81": 2.83, "In44–O112": 2.9, "In50–O127": 2.54, "In51–O111": 3.46, "O91–Hf146": 3.32, "Hf138–O184": 2.97}}]}, "charge +3": {"HSE06": [{"eV_higher": 0.04, "net_spin_moment_mu_B": 0, "new_bonds_angstrom": {"In12–F252": 2.24, "In13–O174": 2.21, "In21–F252": 2.19, "In44–F252": 2.33, "In51–C251": 2.35, "Hf139–O250": 2.69, "O220–C251": 1.28, "O226–C251": 1.29}, "broken_bonds_angstrom": {"In8–O112": 2.67, "In13–O90": 2.71, "In21–O220": 3.43, "In34–O226": 2.58, "In37–O83": 2.79, "In46–O226": 2.75, "In51–O121": 2.71, "O113–Hf142": 3.08, "O129–Hf131": 3.11, "Hf169–O183": 2.94}}], "r²SCAN": [{"eV_higher": 0.06, "net_spin_moment_mu_B": 0, "new_bonds_angstrom": {"In12–F252": 2.24, "In13–O174": 2.31, "In21–F252": 2.19, "In44–F252": 2.33, "In51–C251": 2.41, "Hf139–O250": 2.56, "O220–C251": 1.29, "O226–C251": 1.3}, "broken_bonds_angstrom": {"In8–O112": 2.66, "In21–O220": 3.43, "In34–O226": 2.57, "In46–O226": 2.76, "In51–O127": 3.11, "O113–Hf142": 3.08, "O129–Hf131": 3.02, "Hf169–O183": 2.83}}, {"eV_higher": 0.25, "net_spin_moment_mu_B": 0, "new_bonds_angstrom": {"In3–C251": 2.28, "In12–F252": 2.28, "In13–O174": 2.3, "In16–O184": 2.44, "In21–F252": 2.21, "In44–F252": 2.29, "Hf138–O227": 2.55, "Hf139–O250": 2.62, "O220–C251": 1.25, "O226–C251": 1.32}, "broken_bonds_angstrom": {"In3–O220": 3.09, "In8–O112": 2.64, "In12–O220": 3.3, "O113–Hf142": 3.06, "O129–Hf131": 3.08}}, {"eV_higher": 0.43, "net_spin_moment_mu_B": 0, "new_bonds_angstrom": {"In2–O216": 2.41, "In8–O64": 2.38, "In12–F252": 2.3, "In13–O174": 2.34, "In21–F252": 2.2, "In29–O91": 2.28, "In29–O116": 2.2, "In29–O201": 2.39, "In29–C251": 2.27, "In38–O225": 2.4, "In44–F252": 2.25, "In48–O122": 2.41, "O87–C251": 1.27, "O112–C251": 1.32}, "broken_bonds_angstrom": {"In1–O91": 2.82, "In2–O79": 2.78, "In12–O87": 3.23, "In23–O111": 2.8, "In29–O87": 3.13, "In29–O112": 3.13, "In46–O225": 3.2}}, {"eV_higher": 2.57, "net_spin_moment_mu_B": 0, "new_bonds_angstrom": {"In7–O239": 2.33, "In16–O184": 2.32, "In23–O78": 2.13, "In29–O107": 2.19, "In44–O111": 2.09, "In44–O117": 2.17, "O112–C251": 1.22, "Hf138–O227": 2.43, "Hf139–O250": 2.52, "C251–F252": 1.4}, "broken_bonds_angstrom": {"In7–O88": 2.55, "In8–O112": 3.42, "In23–O96": 3.29, "In23–O111": 3.17, "In44–O112": 3.71, "In44–O239": 4.2, "O113–Hf142": 2.97, "O129–Hf131": 2.96, "Hf138–O184": 2.91}}, {"eV_higher": 2.85, "net_spin_moment_mu_B": 0, "new_bonds_angstrom": {"In11–O83": 2.24, "In16–O184": 2.3, "In18–F252": 2.18, "In21–C251": 2.46, "In23–O78": 2.21, "In29–O107": 2.28, "In29–F252": 2.13, "In44–O117": 2.24, "In44–O233": 2.29, "O112–C251": 1.14, "Hf138–O227": 2.44, "Hf139–O250": 2.52}, "broken_bonds_angstrom": {"In8–O112": 3.15, "In18–O112": 2.58, "In20–O117": 3.16, "In23–O96": 2.94, "In23–O111": 2.92, "In29–O112": 3.46, "In44–O112": 2.73, "In52–O233": 2.75, "O113–Hf142": 3.05, "O129–Hf131": 2.96, "Hf138–O184": 2.93}}]}}, "charges_tried_and_not_held_with_the_passivant": {"HSE06": {"+4": "the charge or a change of bonds went elsewhere in the stack"}, "r²SCAN": {"+4": "the charge or a change of bonds went elsewhere in the stack", "0": "an electron lay in the stack's own empty states, wholly or in part"}}, "run_times": ["r²SCAN relaxation in our DFT code, 49 runs (250 to 251 atoms): 114 to 1,490 s each on 16 vCPUs (AMD EPYC, Intel Xeon, Intel Xeon Platinum 8488C).", "search of the defect's forms with the learned potential PET-MAD, 6 runs (250 to 251 atoms): 408 to 754 s each on 16 vCPUs (AMD EPYC, Intel Xeon).", "r²SCAN single point with a search for lower states in our DFT code, 7 runs (250 to 251 atoms): 163 to 282 s each on 32 vCPUs (AMD EPYC).", "r²SCAN rough single points on the proposed forms in our DFT code, 17 runs (250 to 251 atoms): 46 to 315 s each on 16 vCPUs (AMD EPYC, AMD EPYC 9R45, Intel Xeon).", "relaxations with a learned potential, and not DFT, 12 runs (250 to 251 atoms): 9 to 19 s each on one shared H100.", "r²SCAN relaxation in our DFT code, 12 runs (250 to 251 atoms): 15 to 45 s each on one H100.", "r²SCAN single point with a search for lower states in our DFT code, 2 runs (250 to 251 atoms): 18 to 22 s each on one H100.", "HSE06 relaxation in our DFT code, 6 runs (250 to 251 atoms): 23 to 29 s each on one H200.", "HSE06 single point with a search for lower states in our DFT code, 4 runs (250 to 251 atoms): 55 to 59 s each on one H200.", "HSE06 relaxation in our DFT code, 8 runs (250 to 251 atoms): 27 to 105 s each on one H100.", "HSE06 relaxation in our DFT code (250 atoms): 1,674 s on 32 vCPUs (AMD EPYC).", "HSE06 single point with a search for lower states in our DFT code, 5 runs (250 to 251 atoms): 60 to 71 s each on one H100.", "HISS single point with a search for lower states in our DFT code, 3 runs (250 to 251 atoms): 79 to 82 s each on one H100.", "HISS single point with a search for lower states in our DFT code, 2 runs (250 atoms): 83 to 85 s each on one H200.", "TASK single point with a search for lower states in our DFT code, 3 runs (250 to 251 atoms): 18 to 20 s each on one H100.", "TASK single point with a search for lower states in our DFT code, 2 runs (250 atoms): 154 to 246 s each on 32 vCPUs (AMD EPYC, Intel Xeon)."]}